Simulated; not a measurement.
{"formula": "MnAuSe4", "space_group": "P2/m", "property": "magnetic moments under pressure", "method": {"name": "r²SCAN, from cells of slightly less and more volume with the shape and atoms relaxed, at 0 K", "program": "dft", "known_error": "In our tests of r²SCAN on three strongly magnetic metals, the net moment's fall with pressure was within 12% of the measured one in two of them, but three times too small in YFe₂, and in 29 crystals whose d ln m/d ln V was 1 or more, another meta-GGA found no magnetic order in half, and typically differed by a factor of two in the rest."}, "notes": ["The values leave out spin–orbit coupling.", "The remaining notes are on the crystal's structure and ground state.", "Without a U, r²SCAN can turn an insulating sulfide or selenide with moments into a metal, as r²SCAN did GaV₄S₈ in our tests, though most such metals had no gap in HSE06 either.", "r²SCAN can give a metal moments that are too large, or that the real one lacks, and can choose the wrong order."], "caution": "The crystal's structure or ground state is in some doubt; see the notes after the results.", "values": {"log_moment_slope_with_log_volume": 0.24, "hydrostatic_bulk_modulus_GPa": 32.6}, "structure": {"cell": {"a": 5.163, "b": 3.745, "c": 7.225, "beta": 91.64}, "sites": [["Mn", "1a", 0, 0, 0], ["Au", "1f", 0, 0.5, 0.5], ["Se", "2m", 0.2097, 0, 0.3302], ["Se", "2n", 0.3199, 0.5, 0.895]], "relaxed_in": "r²SCAN", "starting_structure": "a calculated one, made by putting other elements into a structure from the Materials Project or the Crystallography Open Database and relaxing it with the learned potential PET-OMat"}, "ground_state": {"method": "r²SCAN", "program": "dft", "energy_above_hull_meV_per_atom": 31, "magnetic_order": "ferromagnetic", "kind_of_order_is_decided_in_this_method": false}, "notes_on_the_results": {"notes": ["With 2% less and more volume (steps of 0.02 in ln V), and the shape and atoms relaxed, in the same magnetic order, the pressure changes by +0.69 and −0.62 GPa, which is a bulk modulus of 32.6 GPa. Each 1% of volume changes a by 0.43%, b by 0.11% and c by 0.46%, and the angles too.", "The integral of the spin density's size, which is 0.78 μB per atom, changes by −0.48% when squeezed and by +0.48% when stretched, so d ln m/d ln V is 0.24. The net moment doesn't change.", "The remaining notes are on the crystal's structure and ground state.", "The magnetic order is undecided, since the lowest states are too close to rank with confidence."]}, "run_times": {"this_property": ["r²SCAN relaxation in a fixed cell, 7 runs (6 atoms, 630 k-points, spin-polarised): from 17 s (1 step) to 40 s (4 steps) on 16 vCPUs (AMD EPYC), summing to 3.5 min."]}}